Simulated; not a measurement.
{"formula": "HfPd7", "space_group": "I4/mmm", "property": "relaxed structure and formation energy", "method": {"name": "r²SCAN", "program": "dft", "known_error": "On alloys and other crystals with few anions or none in our tests, it missed measured formation enthalpies by 0.05 eV per atom and volumes by 1.5% on average. Its competing phases and elements may have used any of our builds. Put on one zero, their energies agreed within 0.13 meV per atom in nine of ten, but about one magnetic run in fifty ended in another state."}, "notes": ["A learned potential took the relaxation's first steps, and DFT finished it. No distortion of lower symmetry was looked for, except any that an order of spins or orbitals brings, so the crystal may be unstable against one.", "The values with spin–orbit coupling rest on a further run, with no atom moved. All the others leave it out.", "The hull is built from a list of measured and predicted phases of these elements, in the same method. Most of those were relaxed by a learned potential and then loosely by DFT, which in a few left the potential's cell as it was.", "In our tests the cohesive energies of 22 transition metals missed by 0.4 eV per atom on average, and a compound carries its elements' errors in proportion.", "The states at the Fermi level are averaged over about 0.1 eV.", "A label such as Pd1 counts that element's sites, in the structure's order.", "The formation energy is relative to hcp Hf and fcc Pd (ferromagnetic in r²SCAN, unlike the real metal; the moments lower that metal by about 10 meV per Pd atom).", "Our list of phases has no other structure of this formula, so none was compared."], "values": {"formation_energy_eV_per_atom": -0.49, "energy_above_hull_meV_per_atom": 9, "cohesive_energy_eV_per_atom": 4.87, "band_gap_eV": 0.0, "states_at_fermi_level_per_eV_per_atom": 0.73, "unenhanced_sommerfeld_coefficient_mJ_per_K2_per_mol_of_atoms": 1.72, "density_g_per_cm3": 12.45, "volume_Å3_per_atom": 15.4, "magnetic_order": "none", "formation_energy_with_spin_orbit_eV_per_atom": -0.489, "band_gap_with_spin_orbit_eV": 0.0, "states_at_fermi_level_with_spin_orbit_per_eV_per_atom": 0.72, "dimensions_of_bonding": 3, "is_polar": false, "nearest_neighbours_Å": {"Hf–Pd": 2.78, "Pd–Pd": 2.78}, "neighbours": {"Hf": "12 Pd (8 at 2.78 and 4 at 2.79 Å) [cuboctahedron]", "Pd1": "8 Pd at 2.78 Å and 4 Hf at 2.79 Å [cuboctahedron]", "Pd2": "12 Pd (8 at 2.79 and 4 at 2.82 Å) [cuboctahedron]", "Pd3": "2 Hf at 2.78 Å and 10 Pd (2 at 2.78, 6 at 2.79 and 2 at 2.82 Å) [cuboctahedron]"}, "shortest_distances_of_other_pairs_Å": {"Hf–Hf": 3.95}, "lowest_mixture_of_other_formulas": [{"formula": "HfPd8", "space_group": "I4/mmm", "share_of_atoms": 0.75, "formation_energy_eV_per_atom": -0.453, "structure_is_from": "Alexandria"}, {"formula": "HfPd5", "space_group": "Cmmm", "share_of_atoms": 0.25, "formation_energy_eV_per_atom": -0.64, "structure_is_from": "the Materials Project"}], "energy_above_that_mixture_meV_per_atom": 9}, "structure": {"cell": {"a": 3.95, "c": 15.791}, "sites": [["Hf", "2a", 0, 0, 0], ["Pd", "2b", 0, 0, 0.5], ["Pd", "4e", 0, 0, 0.2512], ["Pd", "8g", 0, 0.5, 0.1237]], "relaxed_in": "r²SCAN", "before_relaxation": {"source": "a calculated one from the Alexandria database", "space_group": "I4/mmm", "cell": {"a": 3.983, "c": 15.951}, "sites": [["Hf", "2a", 0, 0, 0], ["Pd", "2b", 0, 0, 0.5], ["Pd", "4e", 0, 0, 0.2514], ["Pd", "8g", 0, 0.5, 0.1235]]}}, "notes_on_the_results": {"notes": ["The relaxed crystal is itself among the listed phases, one from Alexandria.", "No lower state came from starting with parallel or opposed spins. The first, coarse run had moments, which died in the relaxation."]}, "run_times": {"relaxation_and_ground_state": ["The learned potential PET-MAD, first guess at the structure, which DFT may not use (8 atoms): 9 s on 4 vCPUs (AMD EPYC).", "r²SCAN single point, 12 runs: from 6 s (8 atoms, 243 k-points, light settings) to 30 s (16 atoms, 196 k-points, spin-polarised, light settings) on 4 vCPUs (AMD EPYC), summing to 2.8 min.", "r²SCAN single point, 2 runs (16 atoms, spin-polarised, light settings): 15 s (200 k-points) and 28 s (288 k-points) on 16 vCPUs (AMD EPYC).", "r²SCAN relaxation, 2 runs (8 atoms, 400 k-points, spin-polarised, 5 steps): 12 to 15 s each on 16 vCPUs (AMD EPYC).", "r²SCAN single point with band energies (8 atoms, 400 k-points, bands at 172 k-points): 24 s on 4 vCPUs (AMD EPYC).", "r²SCAN single point with density of states (8 atoms, 144 k-points, 1,152-point k-mesh for the density of states): 14 s on 4 vCPUs (AMD EPYC).", "r²SCAN+SOC single point with density of states (8 atoms, 144 k-points, 1,152-point k-mesh for the density of states): 19 s on 16 vCPUs (AMD EPYC).", "Together these used 38 vCPU-minutes."]}}